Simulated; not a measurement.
{"formula": "Sr2MnPt3As4", "space_group": "P-4m2", "property": "orbital make-up of the electronic states", "method": {"name": "r²SCAN, with Löwdin's projections of the states", "program": "our DFT code", "known_error": "In our tests on 61 crystals, our DFT code and VASP agreed within 0.05 eV on a centre and 1 point on a share nine times in ten, but another choice of orbitals often changes a share by 10 to 60% of itself, and typically moves a centre by 0.1 eV, or by 0.3 for an early metal's d and 0.7 for a metal's p."}, "notes": ["Our DFT code projects the states on free atoms' orbitals, made orthogonal by Löwdin's method, and our own script averages over energy, so counts and shares are approximate.", "A shell's centre is the mean energy of the middle 80% of its filled states, over all its element's atoms, and its marks are the means around their 10% and 90% points. Its count includes its share of the bonds, so a formally empty shell has one too.", "Energies are from the Fermi level, and states are counted down to −12 eV, or −17 for As 4s and As 4p. A shell may have gaps between its marks, so its centre is a mean and needn't be a level. Weight in a distant band can pull a mark far out, and the centre too.", "Densities of states are of both spins, and are converged to about 5%, except beside narrow peaks and in dips. Those at the Fermi level are averaged over about 0.1 eV, so beside a steep edge they take in its tail.", "The rest of the states lies in shells that aren't named, such as most elements' outer s, or in no orbital, as between the atoms. Most metals' empty p shells aren't projected on, so their neighbours' counts and shares take in part of that weight.", "The empty d shell of Sr is projected on for the shares, and not for the counts.", "The d shell of Sr is wide enough to take in part of the neighbours' states, so its weight at the Fermi level can be too high.", "These states are calculated without spin–orbit coupling, which would split Pt 5d.", "The remaining notes are on the crystal's structure and ground state.", "r²SCAN can give a metal moments that are too large, or that the real one lacks, and can choose the wrong order."], "caution": "The crystal's structure or ground state is in some doubt; see the notes after the results.", "values": {"filled_shells": {"Mn 3d": {"electrons_per_atom": 5.5, "centre_eV": -3.4, "lower_mark_eV": -4.8, "upper_mark_eV": -1.4}, "Pt 5d": {"electrons_per_atom": 9.0, "centre_eV": -3.67, "lower_mark_eV": -5.7, "upper_mark_eV": -1.5}, "As 4s": {"electrons_per_atom": 1.7, "centre_eV": -11.53, "lower_mark_eV": -13.1, "upper_mark_eV": -4.8}, "As 4p": {"electrons_per_atom": 3.9, "centre_eV": -3.97, "lower_mark_eV": -6.5, "upper_mark_eV": -0.8}}, "states_at_the_fermi_level_per_eV_per_atom": 0.28, "mean_states_per_eV_per_atom_in_ranges_from_the_fermi_level": {"−1.5 to 0 eV": 0.52, "−0.3 to 0 eV": 0.37, "0 to 0.3 eV": 0.27, "0 to 1.5 eV": 0.34}, "shares_at_the_fermi_level_percent": {"As 4p": 38, "Pt 5d": 28, "Mn 3d": 11, "Sr 4d": 11, "As 4s": 4, "the rest": 8}, "states_at_the_fermi_level_per_eV_per_atom_of_its_element": {"Sr 4d": 0.15, "Mn 3d": 0.32, "Pt 5d": 0.26, "As 4s": 0.029, "As 4p": 0.27}}, "structure": {"cell": {"a": 4.427, "c": 10.276}, "sites": [["Sr", "2g", 0, 0.5, 0.2565], ["Mn", "1a", 0, 0, 0], ["Pt", "1b", 0.5, 0.5, 0], ["Pt", "2g", 0, 0.5, 0.6165], ["As", "1c", 0.5, 0.5, 0.5], ["As", "1d", 0, 0, 0.5], ["As", "2g", 0, 0.5, 0.8641]], "relaxed_in": "r²SCAN", "starting_structure": "a calculated one from the Alexandria database"}, "ground_state": {"method": "r²SCAN", "program": "our DFT code", "energy_above_hull_meV_per_atom": 82, "magnetic_order": "ferromagnetic", "kind_of_order_is_decided_in_this_method": false}, "notes_on_the_results": {"notes": ["Within 1.5 eV of the Fermi level the density of states, per eV and atom and averaged over about 0.1 eV, is highest (0.75) at −1.30 eV. Within 1.5 eV of the Fermi level it is lowest (0.24) at +0.35 eV.", "The remaining notes are on the crystal's structure and ground state.", "The magnetic order is undecided, since the lowest states are too close to rank with confidence."]}, "run_times": {"this_property": ["Our DFT code, r²SCAN single point with density of states, 2 runs (10 atoms, 256 k-points, 1,575-point k-mesh for the density of states, spin-polarised): 84 to 89 s each on 16 vCPUs (AMD EPYC).", "Of these, the runs added for the analysis of the shells (methods run: r²SCAN) used 22 vCPU-minutes.", "Of these, the runs added for the analysis of the Fermi level (methods run: r²SCAN) used 24 vCPU-minutes.", "A calculation may also rest on runs that weren't added for it."]}}